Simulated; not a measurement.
{"conductor": "NiAl (CsCl type)", "boundary": "Σ5 (210)[001] symmetric tilt boundary", "disorientation_deg": 36.9, "guest": "C as an interstitial", "series": ["The resistance that guests add to the Σ5 (210)[001] symmetric tilt boundary of NiAl (CsCl type)", "The resistance that C adds to conductors' grain boundaries"], "method": "Landauer transmission at zero bias between two semi-infinite perfect crystals, from plane-wave PAW DFT in our DFT code, in r²SCAN, PBEsol and LAK (the meta-GGA of Lebeda, Aschebrock and Kümmel), all on one structure. The junction's potential comes from a slab of 79 atoms, with about 15 Å or more of each crystal, k-points that span 38 Å or more, a Gaussian smearing of 0.1 eV and no search for lower electronic states. Each crystal's potential comes from a bulk run of its own. The plane waves fade out smoothly around 480 eV in r²SCAN, 390 eV in PBEsol and 570 eV in LAK. The conductance per area, G, is averaged over the electrons' energies at 300 K, with the atoms at rest, and is summed over 948 inequivalent k-points in r²SCAN, which the program refined. With G₁ and G₂ the perfect crystals' ballistic conductances, the specific resistance is 1/G − (1/G₁ + 1/G₂)/2, a formula that takes the arriving electrons' directions to be randomised. 1 fΩ m² is 10⁻¹⁵ Ω m². Those sizes and methods are of the cell with 5.45 guests per nm². The clean boundary has the same cutoffs, in its own repeat.", "structure_found_by": "The clean boundary is flat, ordered and at 0 K. 932 trials on interatomic potentials, ranked by the learned potential PET-MAD, proposed its forms, at the crystal's own composition. r²SCAN relaxed the best in a periodic bicrystal, whose boundaries are about 14 Å apart, and this is the lowest that ended soundly, or the simplest that ties with it. It was then set between two perfect crystals at r²SCAN's lattice, which were held at the offset of that bicrystal's grains, and r²SCAN relaxed the 21 Å between them again, in a slab with about 7 Å or more of each. At 1.36 guests per nm², a learned potential proposed the guest's sites, r²SCAN relaxed 6 of them, and the lowest sound one was taken. Each denser cell starts from that site in a smaller repeat, with no new search, so it needn't be the lowest form at its coverage, and whether it would form wasn't calculated. Every cell was relaxed as a bicrystal with guests at one of its two boundaries, whose grains could part and slide, and then between perfect crystals as the clean one was. The guests are an ordered array, and not a random one. The dilute guest had no moment over 0.1 μB, so no cell has spin.", "tests": "On 15 ordered grain boundaries in 11 conductors, 25 Å of each crystal in the slab changed the resistance by at most 0.5%. Relaxing a region about 10 Å thicker around each of those boundaries changed its resistance by at most 2%. As a second code, SIESTA with TBtrans repeated 200 of our smaller ordered boundaries in PBEsol, on the same structures and by the same formula. Of those, 95 had a guest, and 183 were drawn at random. It gave no result on 2 more. Our DFT code's whole resistance differed from SIESTA's by a median 1.3%, and by at most 20%. In seven null tests, in which the guest was the host's own atom in a shaken supercell, the resistance came within 1.5% of the clean boundary's, and our margin for a real change is twice that. Without the refined run, what the guests add in the main method moved by a median 0.2% of the clean boundary's resistance, and by at most 3%, in 51 cells of 19 cases. A null test at copper's coherent twin was then 3.6% off, so without that run the margin is 7% at a boundary that reflects under a tenth.", "lab_check": "We found no usable measurement of what a known amount of an impurity adds to a boundary's resistance. On elemental metals' clean boundaries this method missed its lab check, as in earlier studies, since real polycrystals resisted up to several times as much.", "the_dilute_site": {"about": "In r²SCAN, PBEsol and RPBE, on r²SCAN's structures, scaled to each method's lattice, at a fixed length and at 0 K. A negative energy favours the boundary over the guest's lowest such site in the bulk. In 20 tests, twice the area moved such an energy by about 0.04 eV on average (3 to 6% of the mean size), and by 0.2 eV at most. The lab check above isn't of these energies.", "sort": "an added atom", "distance_from_the_boundary's_plane_A": 0.35, "segregation_energy_eV": {"r²SCAN": -1.97, "PBEsol": -1.86, "RPBE": -1.57}}, "by_coverage": [{"guests_per_nm2": 1.36, "guests'_spacing_along_their_rows_and_between_those_A": [8.6, 8.6], "doubts": ["Some of these results are doubtful; see the notes after them."], "results": {"r²SCAN": {"specific_resistance_fOhm_m2": 0.762, "conductance_per_fOhm_m2": 0.573, "perfect_crystal's_ballistic_conductance_per_fOhm_m2": 1.02, "percent_of_channels_reflected": 43.7, "program's_estimate_of_the_k_sum's_error_in_the_conductance_percent": 0.8}, "PBEsol": {"specific_resistance_fOhm_m2": 0.736, "conductance_per_fOhm_m2": 0.5835, "perfect_crystal's_ballistic_conductance_per_fOhm_m2": 1.02, "percent_of_channels_reflected": 42.9, "program's_estimate_of_the_k_sum's_error_in_the_conductance_percent": 0.8}, "LAK": {"specific_resistance_fOhm_m2": 0.792, "conductance_per_fOhm_m2": 0.5625, "perfect_crystal's_ballistic_conductance_per_fOhm_m2": 1.01, "percent_of_channels_reflected": 44.5, "program's_estimate_of_the_k_sum's_error_in_the_conductance_percent": 0.8}}, "clean_boundary's_specific_resistance_fOhm_m2": {"r²SCAN": 0.817, "PBEsol": 0.783, "LAK": 0.851}, "added_resistance_fOhm_m2": {"r²SCAN": -0.055, "PBEsol": -0.047, "LAK": -0.06}, "added_as_percent_of_the_clean": {"r²SCAN": -7, "PBEsol": -6, "LAK": -7}, "agreement": "All 3 methods with a value have it lower the resistance, by 6% to 7%.", "in_r²SCAN": {"guest's_neighbours_within_1.25_times_its_shortest_bonds_A": {"Ni": [2.03, 2.03, 2.07, 2.07, 2.07], "Al": [2.12, 2.15, 2.15]}, "widening_over_the_clean_boundary_A": 0.04, "grains'_slide_from_the_start_A": 0.09, "largest_change_in_a_distance_under_3.5_A_from_the_start_A": 0.02, "guest's_Bader_charge_e": -1.82}, "notes_on_the_results": {"doubts": ["In r²SCAN and PBEsol and LAK this cell or the clean one lacks the second, refined self-consistent run, so their difference is less sure."]}}, {"guests_per_nm2": 2.73, "guests'_spacing_along_their_rows_and_between_those_A": [5.7, 6.4], "doubts": ["Some of these results are doubtful; see the notes after them."], "results": {"r²SCAN": {"specific_resistance_fOhm_m2": 0.784, "conductance_per_fOhm_m2": 0.566, "perfect_crystal's_ballistic_conductance_per_fOhm_m2": 1.02, "percent_of_channels_reflected": 44.4, "program's_estimate_of_the_k_sum's_error_in_the_conductance_percent": 0.8}, "PBEsol": {"specific_resistance_fOhm_m2": 0.764, "conductance_per_fOhm_m2": 0.5742, "perfect_crystal's_ballistic_conductance_per_fOhm_m2": 1.02, "percent_of_channels_reflected": 43.9, "program's_estimate_of_the_k_sum's_error_in_the_conductance_percent": 0.9}, "LAK": {"specific_resistance_fOhm_m2": 0.813, "conductance_per_fOhm_m2": 0.5558, "perfect_crystal's_ballistic_conductance_per_fOhm_m2": 1.01, "percent_of_channels_reflected": 45.2, "program's_estimate_of_the_k_sum's_error_in_the_conductance_percent": 0.8}}, "clean_boundary's_specific_resistance_fOhm_m2": {"r²SCAN": 0.817, "PBEsol": 0.783, "LAK": 0.851}, "added_resistance_fOhm_m2": {"r²SCAN": -0.033, "PBEsol": -0.019, "LAK": -0.038}, "added_as_percent_of_the_clean": {"r²SCAN": -4, "PBEsol": -2, "LAK": -5}, "agreement": "The change is within our margin of 3% in some of the methods.", "in_r²SCAN": {"guest's_neighbours_within_1.25_times_its_shortest_bonds_A": {"Ni": [2.01, 2.01, 2.05, 2.07, 2.07], "Al": [2.14, 2.18, 2.18]}, "widening_over_the_clean_boundary_A": 0.07, "grains'_slide_from_the_start_A": 0.31, "largest_change_in_a_distance_under_3.5_A_from_the_start_A": 0.24, "guest's_Bader_charge_e": -1.78}, "notes_on_the_results": {"doubts": ["In r²SCAN and PBEsol and LAK this cell or the clean one lacks the second, refined self-consistent run, so their difference is less sure."]}}, {"guests_per_nm2": 5.45, "guests'_spacing_along_their_rows_and_between_those_A": [2.9, 6.4], "doubts": ["Some of these results are doubtful; see the notes after them."], "results": {"r²SCAN": {"specific_resistance_fOhm_m2": 0.944, "conductance_per_fOhm_m2": 0.5187, "perfect_crystal's_ballistic_conductance_per_fOhm_m2": 1.02, "percent_of_channels_reflected": 49.0, "program's_estimate_of_the_k_sum's_error_in_the_conductance_percent": 0.7}, "PBEsol": {"specific_resistance_fOhm_m2": 0.925, "conductance_per_fOhm_m2": 0.5253, "perfect_crystal's_ballistic_conductance_per_fOhm_m2": 1.02, "percent_of_channels_reflected": 48.6, "program's_estimate_of_the_k_sum's_error_in_the_conductance_percent": 0.7}, "LAK": {"specific_resistance_fOhm_m2": 0.977, "conductance_per_fOhm_m2": 0.5095, "perfect_crystal's_ballistic_conductance_per_fOhm_m2": 1.01, "percent_of_channels_reflected": 49.8, "program's_estimate_of_the_k_sum's_error_in_the_conductance_percent": 0.7}}, "clean_boundary's_specific_resistance_fOhm_m2": {"r²SCAN": 0.817, "PBEsol": 0.783, "LAK": 0.851}, "added_resistance_fOhm_m2": {"r²SCAN": 0.127, "PBEsol": 0.142, "LAK": 0.125}, "added_as_percent_of_the_clean": {"r²SCAN": 16, "PBEsol": 18, "LAK": 15}, "agreement": "All 3 methods with a value have it raise the resistance, by 15% to 18%.", "in_r²SCAN": {"guest's_neighbours_within_1.25_times_its_shortest_bonds_A": {"Ni": [2.0, 2.03, 2.03, 2.04, 2.04], "Al": [2.22, 2.22, 2.23]}, "widening_over_the_clean_boundary_A": 0.11, "grains'_slide_from_the_start_A": 0.47, "largest_change_in_a_distance_under_3.5_A_from_the_start_A": 0.28, "guest's_Bader_charge_e": -1.6}, "notes_on_the_results": {"doubts": ["From its start at the searched site the grains slid by 0.5 Å, and neighbours' distances changed by up to 0.3 Å. So the boundary has changed its form, and the added resistance includes that.", "In r²SCAN and PBEsol and LAK this cell or the clean one lacks the second, refined self-consistent run, so their difference is less sure."]}}], "the_boundary": {"about": "In r²SCAN, for the clean boundary in the periodic bicrystal. A bond joins unlike atoms within 3.1 Å. An atom is disturbed if its neighbours lie, as a root mean square, over a tenth of the shortest bond from their places in either grain.", "lattice_constants_A": [2.864, 2.864, 2.864], "energy_J_m2": 1.189, "excess_volume_A3_per_A2": 0.34, "repeat's_area_A2": 18.3, "the_boundary's_plane_is": "no mirror or glide plane", "disturbed_atoms_per_nm2": 43.6, "net_bonds_missing_per_nm2": 27.3, "shortest_distances_A": {"bicrystal": {"Al–Al": 2.8, "Al–Ni": 2.37, "Ni–Ni": 2.48}, "bulk": {"Al–Al": 2.86, "Al–Ni": 2.48, "Ni–Ni": 2.86}}}, "structure_at_5.45_guests_per_nm2": {"guest's_place_among_the_atoms_between_counted_from_0": 16, "repeat_in_the_plane_A": [[2.8638, 0.0, 0.0], [0.0, 6.4036, 0.0]], "lower_crystal": {"fills_the_heights_below_A": 4.261, "vectors_A": [[2.8638, 0.0, 0.0], [0.0, 6.4036, 0.0], [0.0, -2.5614, 1.2807]], "atoms_A": [["Ni", -0.717, 4.894, 5.222], ["Al", 0.715, 4.254, 7.143]]}, "atoms_between_A": [["Al", 0.715, 2.976, 4.582], ["Ni", 2.147, 4.901, 5.228], ["Al", 0.715, 0.413, 5.866], ["Ni", 2.147, 2.336, 6.497], ["Al", 0.715, 4.251, 7.146], ["Ni", 2.147, 6.166, 7.796], ["Al", 0.715, 1.696, 8.408], ["Ni", 2.146, 3.608, 9.075], ["Al", 0.715, 5.52, 9.713], ["Ni", 2.146, 1.07, 10.307], ["Al", 0.715, 2.979, 11.013], ["Ni", 2.146, 4.883, 11.677], ["Al", 0.715, 0.409, 12.17], ["Ni", 2.146, 2.314, 13.063], ["Al", 0.715, 4.346, 13.632], ["Ni", 2.146, 6.342, 14.124], ["C", 0.715, 1.377, 14.18], ["Al", 2.146, 2.534, 15.414], ["Ni", 0.715, 0.678, 16.055], ["Al", 2.146, 5.104, 16.425], ["Ni", 0.715, 3.226, 17.247], ["Al", 2.146, 1.294, 17.923], ["Ni", 0.715, 5.752, 18.4], ["Al", 2.146, 3.879, 19.145], ["Ni", 0.715, 1.967, 19.798], ["Al", 2.146, 0.018, 20.388], ["Ni", 0.715, 4.524, 21.05], ["Al", 2.146, 2.593, 21.711], ["Ni", 0.715, 0.656, 22.318], ["Al", 2.146, 5.143, 22.977], ["Ni", 0.715, 3.215, 23.636], ["Al", 2.146, 1.295, 24.25], ["Ni", 0.715, 5.785, 24.904]], "upper_crystal": {"fills_the_heights_above_A": 25.216, "vectors_A": [[-2.8638, 0.0, 0.0], [0.0, -6.4036, 0.0], [0.0, 2.5614, 1.2807]], "atoms_A": [["Ni", 3.578, 1.944, 19.773], ["Al", 2.146, 2.585, 21.694]]}}, "run_times": ["r²SCAN relaxation between two leads, in our DFT code (54 atoms): 8 s on one H200.", "r²SCAN relaxation of a bicrystal and its third vector, in our DFT code, 4 runs (88 to 177 atoms): 36 to 236 s each on 32 vCPUs (AMD EPYC, AMD EPYC 9755, Intel Xeon).", "r²SCAN relaxation between two leads, in our DFT code, 3 runs (55 to 217 atoms): 36 to 707 s each on 32 vCPUs (AMD EPYC, Intel Xeon).", "r²SCAN transmission in our DFT code (313 atoms): 233 s on one H100.", "PBEsol transmission in our DFT code, 2 runs (78 to 313 atoms): 51 to 199 s each on one H100.", "LAK transmission in our DFT code, 2 runs (78 to 313 atoms): 55 to 483 s each on one H100.", "r²SCAN transmission in our DFT code, 3 runs (78 to 157 atoms): 603 to 3,628 s each on 32 vCPUs (AMD EPYC 9755, Intel Xeon).", "PBEsol transmission in our DFT code, 2 runs (79 to 157 atoms): 299 to 2,151 s each on 32 vCPUs (AMD EPYC, Intel Xeon).", "LAK transmission in our DFT code, 2 runs (79 to 157 atoms): 799 to 6,743 s each on 32 vCPUs (Intel Xeon).", "r²SCAN relaxation of a bicrystal and its third vector, in our DFT code, 2 runs (44 to 45 atoms): 28 to 45 s each on 16 vCPUs (AMD EPYC, Intel Xeon 6975P-C)."]}